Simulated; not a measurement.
{"title": "As in place of P, by its depth in H-covered GaP(001)-2×2", "sort": "surface segregation", "process": "epitaxy on GaP from the vapour, or its doping, pretreatment or contamination", "equation": "As (deep) + P (shallow) → As (shallow) + P (deep)", "surface": "H-covered GaP(001)-2×2: rows of P dimers. One atom of each dimer bears H.", "series": [{"series": "surface segregation, as the crystal changes (dopant: As; its sublattice: anion sites; face: (001)-2×2; cover: H)", "what_changes": "the crystal", "here": "GaP"}, {"series": "surface segregation, as the dopant changes (its sublattice: anion sites; crystal: GaP; face: (001)-2×2; cover: H)", "what_changes": "the dopant", "here": "As"}], "method": {"slab": "The slab has 15 atomic layers, and was built at the bulk's r²SCAN+rVV10 lattice constants. Its lowest two layers are held, as is the underside's ending of H on three dangling bonds in four. The top's reconstruction and cover were chosen, and weren't tested against others. The dopant was relaxed from the lattice's sites. No other form, such as an interstitial, was searched for. For this record DFT relaxed all but the 28 held atoms of the slab's 136 (Ga₅₆AsP₆₃H₁₆), in a periodic cell of 10.87 by 10.87 Å at 90° (1.18 nm²) that is 32.5 Å high.", "dft": "Plane-wave PAW DFT in our DFT code, with a cutoff of 510 eV (around which the plane waves fade out), a 2×2 mesh of k-points shifted from Γ by 0.5 and 0.5 of a step, Gaussian smearing of 0.02 eV and a dipole correction. Structures were converged on r²SCAN+rVV10's own forces, to 0.03 eV/Å unless a doubt says otherwise, by our optimiser, in which a learned potential only chooses the next point. Each energy is then a single point with a search for lower electronic states, magnetic ones included. The values in HSE06-D3(BJ), rev-vdW-DF2, RPBE and ωB97M-V are such single points on r²SCAN+rVV10's structures, and not those methods' own minima or saddles. RPBE has no dispersion term, so can put a state that dispersion binds, as it does a large adsorbed molecule, far too high.", "search": "Each slab was relaxed by DFT from the built lattice, with no search for rebuilt forms, so a lower form may exist."}, "known_errors": ["This sort of step missed our check against measurements. Against 6 measured segregation enthalpies on Si(001) and Ge(001), r²SCAN+rVV10 was off by 0.29 eV on average (53% of their mean size), and too low in 4. On the same structures the error was 0.30 eV (53%) in HSE06-D3(BJ), 0.26 eV (47%) in rev-vdW-DF2, 0.28 eV (51%) in RPBE. Of 9 differences over 0.3 eV between those cases, r²SCAN+rVV10 had the right sign in 8, and was off by 0.39 eV (72%) on average. The references are all one laboratory's, from growth that may not have reached equilibrium, and no compound was checked.", "On our structures, mostly of non-metals, VASP's single points repeated 133 of r²SCAN+rVV10's barriers to 0.008 eV on average (1% of their mean size), and 159 reaction energies to 0.012 eV (1%). A finer k-mesh moved such values by under 0.01 eV on average (under 1%), and by 0.17 eV at most.", "Segregation energies can depend more on the k-mesh than that average, where the dopant gives a carrier. A dopant can also give its carrier to the surface's own states, and its energy then needn't have levelled off by the deep reference's layer.", "Energies are electronic ones, extrapolated to no smearing, with no zero-point, thermal or entropy terms and no spin–orbit coupling. They hold for this slab and coverage, and the slab's size wasn't varied for this case."], "values": [{"quantity": "segregation energy to the top atomic layer (a covered site)", "definition": "The neutral slab's energy with the As atom there, less that with it in the ninth atomic layer, so it's negative where the shallower site is favoured. There is one As atom to 118 Å² of the face, so neither state is the dilute bulk's. Where a layer has several such sites, the lowest counts. In a covered site the As atom starts bonded to that site's H.", "eV": {"r²SCAN+rVV10": 0.12, "HSE06-D3(BJ)": 0.14, "rev-vdW-DF2": 0.1, "RPBE": 0.09, "ωB97M-V": 0.13}, "agreement": "The slab's 4 methods with dispersion agree on the sign, and span 0.04 eV, or 33% of r²SCAN+rVV10's value. RPBE, without dispersion, has the same sign as r²SCAN+rVV10."}, {"quantity": "segregation energy to the top atomic layer (a threefold site next to one anion)", "definition": "As for the value before, at this site.", "eV": {"r²SCAN+rVV10": -0.27, "HSE06-D3(BJ)": -0.25, "rev-vdW-DF2": -0.31, "RPBE": -0.31, "ωB97M-V": -0.26}, "agreement": "The slab's 4 methods with dispersion agree on the sign, and span 0.06 eV, or 22% of r²SCAN+rVV10's value. RPBE, without dispersion, has the same sign as r²SCAN+rVV10."}, {"quantity": "segregation energy to the third atomic layer", "definition": "As for the value before, at this site.", "eV": {"r²SCAN+rVV10": -0.17, "HSE06-D3(BJ)": -0.17, "rev-vdW-DF2": -0.16, "RPBE": -0.16, "ωB97M-V": -0.17}, "agreement": "The slab's 4 methods with dispersion agree on the sign, and span 0.01 eV, or 6% of r²SCAN+rVV10's value. RPBE, without dispersion, has the same sign as r²SCAN+rVV10."}, {"quantity": "segregation energy to the fifth atomic layer", "definition": "As for the value before, at this site.", "eV": {"r²SCAN+rVV10": -0.01, "HSE06-D3(BJ)": -0.01, "rev-vdW-DF2": -0.02, "RPBE": -0.01, "ωB97M-V": -0.01}, "agreement": "The slab's 4 methods with dispersion agree on the sign, and span 0.01 eV."}, {"quantity": "segregation energy to the seventh atomic layer", "definition": "As for the value before, at this site.", "eV": {"r²SCAN+rVV10": -0.04, "HSE06-D3(BJ)": -0.04, "rev-vdW-DF2": -0.03, "RPBE": -0.03, "ωB97M-V": -0.04}, "agreement": "The slab's 4 methods with dispersion agree on the sign, and span 0.01 eV."}], "states": {"about": "All of these are r²SCAN+rVV10's, unless a key names another method. An atom's number is its place in the cell, and a bonded neighbour is any atom within about 1.3 times the sum of the covalent radii, which at a saddle can be a mere contact. Bader's charges are left out where their basins were doubtful, and on a slab with covalent bonds between like atoms, where their signs can mislead. Löwdin's are on another scale, and are too positive by the electrons that their orbitals miss, as their mean shows. A slab's gap and edges are those of the whole thin slab at its k-points, surface states and underside included, so they aren't the material's own. Those points omit Γ, so they can overstate even the slab's gap, and serve only to compare states. The dipole is the whole cell's, and is positive where its positive end is on top.", "each": [{"state": "As in the top atomic layer (a covered site)", "formula": "Ga₅₆AsP₆₃H₁₆", "forms_relaxed_by_dft": 1, "bonded_neighbours_Å": {"As4": "H135 1.51, P5 2.36, Ga12 2.49, Ga14 2.49"}, "loewdin_charges_e": {"As4": 0.19, "mean of all atoms": 0.03}, "gap_eV": {"r²SCAN+rVV10": 2.08, "HSE06-D3(BJ)": 2.57}, "band_edges_from_the_vacuum_eV": {"r²SCAN+rVV10": {"highest_filled": -5.16, "lowest_empty": -3.08}, "HSE06-D3(BJ)": {"highest_filled": -5.43, "lowest_empty": -2.86}}, "dipole_e_Å": -0.26, "positions_Å": "As4 6.23 4.73 25.78; P5 4.57 6.39 26.05; Ga12 5.23 2.77 24.59; Ga14 8.18 5.72 24.59; H135 6.55 4.41 27.22"}, {"state": "As in the top atomic layer (a threefold site next to one anion)", "formula": "Ga₅₆AsP₆₃H₁₆", "forms_relaxed_by_dft": 1, "bonded_neighbours_Å": {"As5": "P4 2.37, Ga16 2.46, Ga13 2.46"}, "loewdin_charges_e": {"As5": -0.09, "mean of all atoms": 0.03}, "gap_eV": {"r²SCAN+rVV10": 2.07, "HSE06-D3(BJ)": 2.56}, "band_edges_from_the_vacuum_eV": {"r²SCAN+rVV10": {"highest_filled": -5.11, "lowest_empty": -3.04}, "HSE06-D3(BJ)": {"highest_filled": -5.39, "lowest_empty": -2.83}}, "dipole_e_Å": -0.22, "positions_Å": "P4 6.27 4.69 25.72; As5 4.62 6.34 26.15; Ga13 2.95 5.40 24.60; Ga16 5.55 8.00 24.60"}, {"state": "As in the third atomic layer", "formula": "Ga₅₆AsP₆₃H₁₆", "forms_relaxed_by_dft": 2, "bonded_neighbours_Å": {"As18": "Ga10 2.47, Ga12 2.47, Ga28 2.47, Ga26 2.47"}, "loewdin_charges_e": {"As18": -0.05, "mean of all atoms": 0.03}, "gap_eV": {"r²SCAN+rVV10": 2.05, "HSE06-D3(BJ)": 2.55}, "band_edges_from_the_vacuum_eV": {"r²SCAN+rVV10": {"highest_filled": -5.14, "lowest_empty": -3.09}, "HSE06-D3(BJ)": {"highest_filled": -5.42, "lowest_empty": -2.87}}, "dipole_e_Å": -0.24, "positions_Å": "Ga10 8.46 -0.06 24.65; Ga12 5.22 2.87 24.65; As18 6.84 1.40 23.51; Ga26 5.46 0.00 22.01; Ga28 8.22 2.80 22.01"}, {"state": "As in the fifth atomic layer", "formula": "Ga₅₆AsP₆₃H₁₆", "forms_relaxed_by_dft": 2, "bonded_neighbours_Å": {"As37": "Ga30 2.40, Ga48 2.42, Ga45 2.42, Ga31 2.45"}, "loewdin_charges_e": {"As37": -0.05, "mean of all atoms": 0.03}, "gap_eV": {"r²SCAN+rVV10": 2.06, "HSE06-D3(BJ)": 2.56}, "band_edges_from_the_vacuum_eV": {"r²SCAN+rVV10": {"highest_filled": -5.15, "lowest_empty": -3.09}, "HSE06-D3(BJ)": {"highest_filled": -5.42, "lowest_empty": -2.87}}, "dipole_e_Å": -0.25, "positions_Å": "Ga30 5.52 5.44 21.76; Ga31 2.71 8.24 22.09; As37 4.06 6.90 20.54; Ga45 2.69 5.48 19.13; Ga48 5.48 8.26 19.14"}, {"state": "As in the seventh atomic layer", "formula": "Ga₅₆AsP₆₃H₁₆", "forms_relaxed_by_dft": 2, "bonded_neighbours_Å": {"As51": "Ga59 2.43, Ga62 2.43, Ga44 2.43, Ga45 2.43"}, "loewdin_charges_e": {"As51": -0.05, "mean of all atoms": 0.03}, "gap_eV": {"r²SCAN+rVV10": 2.06, "HSE06-D3(BJ)": 2.55}, "band_edges_from_the_vacuum_eV": {"r²SCAN+rVV10": {"highest_filled": -5.14, "lowest_empty": -3.08}, "HSE06-D3(BJ)": {"highest_filled": -5.42, "lowest_empty": -2.86}}, "dipole_e_Å": -0.24, "positions_Å": "Ga44 5.55 2.68 19.21; Ga45 2.69 5.56 19.21; As51 4.12 4.12 17.87; Ga59 2.73 2.73 16.46; Ga62 5.51 5.51 16.45"}, {"state": "As in the ninth atomic layer", "formula": "Ga₅₆AsP₆₃H₁₆", "forms_relaxed_by_dft": 2, "bonded_neighbours_Å": {"As68": "Ga60 2.41, Ga78 2.42, Ga76 2.42, Ga62 2.42"}, "loewdin_charges_e": {"As68": -0.05, "mean of all atoms": 0.03}, "gap_eV": {"r²SCAN+rVV10": 2.06, "HSE06-D3(BJ)": 2.55}, "band_edges_from_the_vacuum_eV": {"r²SCAN+rVV10": {"highest_filled": -5.14, "lowest_empty": -3.08}, "HSE06-D3(BJ)": {"highest_filled": -5.42, "lowest_empty": -2.86}}, "dipole_e_Å": -0.24, "positions_Å": "Ga60 8.23 2.73 16.46; Ga62 5.44 5.51 16.53; As68 6.83 4.13 15.10; Ga76 5.44 2.72 13.70; Ga78 8.22 5.53 13.70"}]}, "run_times": ["r²SCAN+rVV10 relaxation in our DFT code, with the learned potential PET-MAD choosing the steps, 10 runs (136 atoms): 103 to 381 s each on 16 vCPUs (AMD EPYC, Intel Xeon).", "r²SCAN+rVV10 single point in our DFT code, with a search for lower electronic states, 10 runs (136 atoms): 177 to 619 s each on 16 vCPUs (AMD EPYC, Intel Xeon).", "rev-vdW-DF2 single point in our DFT code, with a search for lower electronic states, 6 runs (136 atoms): 130 to 448 s each on 16 vCPUs (AMD EPYC, Intel Xeon).", "RPBE single point in our DFT code, with a search for lower electronic states, 6 runs (136 atoms): 119 to 443 s each on 16 vCPUs (AMD EPYC, AMD EPYC 9755, Intel Xeon).", "HSE06-D3(BJ) single point in our DFT code, with a search for lower electronic states, 6 runs (136 atoms): 1,311 to 3,868 s each on 16 vCPUs (AMD EPYC, Intel Xeon).", "a run of our DFT code that needed more memory, 6 runs (136 atoms): 1,146 to 2,604 s each on 16 vCPUs (AMD EPYC, Intel Xeon).", "ωB97M-V single point in our DFT code, with a search for lower electronic states, 6 runs (136 atoms): 76 to 90 s each on one H100."]}